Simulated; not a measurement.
{"material": "amorphous SiO₂/largely crystalline HfO₂ with an oxide layer of 75% Ce and 25% Sr", "family": "dipole layers between amorphous silica and largely crystalline hafnia", "design": {"dopant": "Sr", "codopant": "Ce", "share": 75}, "added_cations_1e14_per_cm2": {"Ce": 5.44, "Sr": 1.81}, "method": "Learned potentials made this structure. NEP89 quenched the two films, and PET-MAD relaxed them, and then, with every mass set to 25 u, melted the middle of the stack at 5000 K, held it at 3200 K for 4.5 ps, cooled it to 1400 K in 9 ps and then to 100 K, and relaxed it. r²SCAN at 500 eV (PAW, Γ point, dipole correction) then relaxed it for up to 12 steps, towards 0.12 eV/Å. Atoms tagged 0 stayed where the potentials put them, and those tagged 2 moved as one body. The undoped stacks' and crystalline oxides' values were calculated beforehand in the DFT code, with the same PAW files. A threshold shift is the vacuum step of a blank, which is the same stack with a layer of HfO₂, less this stack's.", "check_against_measurements": "This method missed its check: for six elements, differences between mean shifts were 0.32 V off, where 0.25 was allowed and predicting no change gives 0.44. That supports a large change's direction, and not its size. The other quantities are unchecked. No measured shift was compared for Ce. Measured with Sr alone, in other stacks: the most negative of five caps of unknown dose (Kirsch et al., Applied Physics Letters, 2008), whose shifts were 0.25 to 0.6 V in size (Sivasubramani et al., VLSI Symposium 2007).", "limits": "There is no silicon channel, gate metal or fixed charge, and the layer was put at the interface by hand. The potentials have no explicit long-range electrostatics. PET-MAD's energies favour large dipoles more than r²SCAN's do, so it probably exaggerates differences between layers. The slab's free faces can set its gap. The melt's height is fixed by an assumed volume for each oxide, which the added thickness mostly repeats.", "note": "This is one small glass. Its step scatters from glass to glass by 0.6 to 1.2 V, depending on the layer, so only the mean of many is a prediction. A state's shares are as the DFT code divides it among the atoms, and another division would give other shares.", "zero_of_the_shifts": "The blank only adds HfO₂ to HfO₂, which should shift nothing, yet its vacuum step lies 0.26 ± 0.05 V from that of the stack with no layer, for an unknown cause. So the zero of these shifts is unsure by about that much, and those from the blank were mostly more negative than the measured ones.", "threshold_shift_of_all_cells_V": {"mean": -0.599, "standard_error": 0.063, "cells": 122, "mean_from_the_stack_with_no_layer": -0.347}, "r2SCAN": {"vacuum_step_hafnia_less_silica_eV": -1.94, "slab_gap_eV": 1.136, "highest_filled_state_shares": {"Si": 0.04, "O": 0.94, "Hf": 0.0, "Sr": 0.01, "Ce": 0.0}, "lowest_empty_state_shares": {"Si": 0.0, "O": 0.04, "Hf": 0.0, "Sr": 0.0, "Ce": 0.96}, "threshold_shift_V": -0.364, "largest_force_left_eV_per_angstrom": 0.426, "dopants": {"Ce": {"effective_coordination_number": 5.19, "oxygen_bond_angstrom": 2.238, "share_of_its_oxygens_on_Si": 0.45, "share_of_its_oxygens_on_Hf": 0.62}, "Sr": {"effective_coordination_number": 5.04, "oxygen_bond_angstrom": 2.591, "share_of_its_oxygens_on_Si": 0.7, "share_of_its_oxygens_on_Hf": 0.3}}, "Si_O_Si_bridges": 41, "oxygens_on_one_Si": 15, "O_O_bonds": 0}, "structure_from_the_learned_potentials": {"cell_angstrom": [10.5, 10.5, 29.0], "elements": "Si O Si Si Si O O Si O O Si O O O O O Si O Si O O O O Si O Si Si O O O O Si O O O Si Si Si O O O Si Si Si Si O Si O O O O O O Si O O Si O O O O O O O O O Si O O Si O O Hf Hf O O O O Hf O Hf O O O O O O O Hf O O O O Hf Hf O O O Hf Hf O O Hf Hf O O O Hf O O O O O O O Hf Hf O Hf O O O O O O O O Hf O Hf O Hf Hf O O Hf O Hf O Hf O Hf Hf O O Sr O O O O O Ce O Ce Sr O Ce O Ce O O O Ce O Ce O", "tags": "0001010000011000011101010110001101000011101101101010110000110100111010112122212111221112112122221221222122112211222122111122111212112112212211111111111111111111111111", "positions_angstrom": [[4.517, 4.554, 6.03], [3.075, 4.313, 6.724], [4.161, 9.939, 6.048], [8.625, 5.258, 13.53], [8.043, 7.101, 6.113], [3.943, 0.878, 10.162], [4.951, 3.144, 5.374], [3.866, 0.668, 8.528], [1.1, 3.578, 8.391], [8.564, 9.489, 8.479], [5.426, 1.963, 6.391], [7.012, 0.508, 10.098], [8.174, 3.724, 13.435], [9.339, 2.092, 8.119], [1.422, 2.11, 6.283], [8.844, 5.83, 5.517], [1.598, 0.598, 6.864], [2.134, 8.134, 18.445], [1.577, 0.476, 16.557], [5.969, 6.977, 11.898], [9.036, 8.365, 6.175], [2.844, 4.856, 13.37], [6.899, 2.22, 6.957], [7.442, 7.616, 12.134], [2.257, 0.732, 8.342], [5.298, 5.761, 11.048], [8.146, 9.921, 10.042], [7.51, 6.721, 7.611], [4.508, 1.939, 7.745], [8.569, 0.456, 6.222], [1.493, 0.234, 10.998], [0.176, 10.306, 11.857], [5.689, 4.797, 7.137], [2.278, 7.316, 13.024], [2.621, 10.382, 5.828], [6.006, 6.187, 7.91], [9.541, 4.578, 6.232], [8.461, 1.982, 6.738], [2.871, 1.624, 12.647], [5.574, 4.301, 11.721], [9.406, 0.145, 10.924], [9.264, 9.726, 7.012], [1.448, 1.93, 13.469], [2.523, 5.97, 12.186], [1.624, 3.633, 6.838], [0.737, 9.55, 16.656], [7.956, 9.074, 14.916], [5.227, 0.574, 5.576], [1.013, 5.452, 18.73], [0.638, 4.596, 5.973], [0.575, 3.015, 12.572], [5.017, 7.252, 7.189], [8.413, 6.303, 12.28], [2.638, 1.371, 11.008], [9.304, 4.631, 7.866], [4.519, 5.859, 5.04], [5.155, 7.275, 5.562], [0.322, 10.137, 7.056], [0.351, 0.686, 13.326], [2.119, 2.84, 10.548], [6.736, 7.377, 5.178], [7.301, 0.06, 20.035], [4.384, 8.617, 5.141], [4.37, 9.854, 7.687], [0.195, 8.836, 12.449], [9.966, 3.569, 10.349], [0.902, 3.74, 11.182], [8.979, 3.137, 5.716], [5.788, 5.922, 9.488], [10.008, 3.449, 8.751], [1.715, 2.802, 14.77], [1.268, 5.298, 11.345], [3.833, 2.837, 22.44], [2.138, 6.611, 19.793], [9.076, 1.426, 21.955], [3.835, 1.465, 23.915], [2.086, 3.955, 22.138], [3.916, 7.874, 20.263], [0.334, 2.84, 22.436], [9.013, 10.221, 18.277], [7.318, 9.131, 18.528], [5.58, 7.763, 18.274], [5.582, 1.426, 21.954], [3.831, 6.725, 23.886], [7.139, 5.383, 20.158], [10.471, 4.34, 16.402], [7.394, 2.574, 20.344], [2.088, 9.212, 22.126], [5.418, 6.415, 19.809], [7.822, 6.049, 14.762], [7.334, 4.285, 23.959], [5.709, 10.385, 18.053], [3.83, 4.283, 23.96], [0.336, 8.095, 22.406], [5.582, 5.433, 23.524], [9.082, 3.952, 22.144], [1.096, 6.856, 15.631], [3.839, 9.521, 23.944], [9.086, 0.17, 23.532], [0.233, 9.042, 18.554], [5.581, 3.953, 22.148], [0.336, 4.285, 23.953], [7.336, 8.092, 22.411], [5.609, 1.247, 19.813], [0.333, 6.725, 23.878], [5.579, 6.68, 21.932], [8.842, 2.5, 18.135], [8.963, 6.46, 19.892], [5.591, 9.21, 22.129], [2.086, 6.685, 21.928], [5.487, 4.714, 15.305], [7.302, 8.529, 13.504], [7.331, 1.467, 23.916], [0.338, 9.522, 23.944], [0.335, 1.466, 23.906], [9.07, 1.207, 19.763], [3.838, 8.092, 22.408], [7.331, 6.725, 23.887], [7.392, 3.956, 18.723], [9.304, 4.6, 19.387], [5.852, 2.591, 18.306], [2.138, 2.888, 18.499], [9.078, 6.681, 21.929], [7.34, 9.522, 23.95], [7.305, 8.342, 16.287], [3.705, 5.35, 19.659], [0.52, 0.042, 19.82], [2.085, 5.433, 23.517], [9.166, 7.681, 18.244], [7.331, 2.839, 22.441], [10.174, 5.401, 14.044], [1.489, 4.835, 15.02], [9.083, 5.433, 23.519], [3.924, 2.517, 20.314], [7.94, 5.398, 17.272], [5.588, 0.171, 23.533], [2.089, 1.428, 21.953], [0.248, 3.6, 18.286], [9.086, 9.21, 22.127], [2.089, 0.171, 23.53], [7.569, 0.128, 15.134], [2.227, 1.344, 19.809], [3.938, 9.154, 18.4], [7.377, 7.895, 20.199], [9.481, 8.507, 14.963], [7.261, 2.38, 11.53], [0.526, 1.648, 16.873], [2.65, 0.35, 17.827], [5.645, 1.688, 13.561], [0.254, 7.679, 20.285], [4.41, 2.203, 15.914], [6.053, 6.405, 16.207], [5.657, 5.172, 18.083], [3.971, 3.745, 17.77], [9.05, 2.158, 15.506], [2.94, 4.895, 16.368], [9.495, 6.461, 16.204], [7.883, 8.515, 10.862], [1.203, 8.636, 14.364], [4.253, 9.034, 16.286], [2.321, 0.245, 15.11], [0.288, 2.504, 20.225], [5.061, 0.312, 15.591], [3.704, 6.068, 11.097], [4.663, 3.378, 13.817], [3.891, 0.027, 19.93]]}, "structure_after_r2SCAN": {"cell_angstrom": [10.5, 10.5, 29.0], "elements": "Si O Si Si Si O O Si O O Si O O O O O Si O Si O O O O Si O Si Si O O O O Si O O O Si Si Si O O O Si Si Si Si O Si O O O O O O Si O O Si O O O O O O O O O Si O O Si O O Hf Hf O O O O Hf O Hf O O O O O O O Hf O O O O Hf Hf O O O Hf Hf O O Hf Hf O O O Hf O O O O O O O Hf Hf O Hf O O O O O O O O Hf O Hf O Hf Hf O O Hf O Hf O Hf O Hf Hf O O Sr O O O O O Ce O Ce Sr O Ce O Ce O O O Ce O Ce O", "tags": "0001010000011000011101010110001101000011101101101010110000110100111010112122212111221112112122221221222122112211222122111122111212112112212211111111111111111111111111", "positions_angstrom": [[4.517, 4.554, 6.03], [3.075, 4.313, 6.724], [4.161, 9.939, 6.048], [8.695, 5.284, 13.14], [8.043, 7.101, 6.113], [3.893, 0.787, 10.157], [4.951, 3.144, 5.374], [3.866, 0.668, 8.528], [1.1, 3.578, 8.391], [8.564, 9.489, 8.479], [5.426, 1.963, 6.391], [6.817, 0.539, 9.823], [8.306, 3.743, 12.997], [9.339, 2.092, 8.119], [1.422, 2.11, 6.283], [8.844, 5.83, 5.517], [1.598, 0.598, 6.864], [2.188, 7.891, 18.041], [1.5, 0.355, 16.238], [5.865, 6.829, 11.906], [9.036, 8.365, 6.175], [2.899, 4.906, 13.126], [6.899, 2.22, 6.957], [7.318, 7.573, 11.93], [2.257, 0.732, 8.342], [5.216, 5.666, 10.954], [7.943, 9.952, 9.929], [7.51, 6.721, 7.611], [4.508, 1.939, 7.745], [8.569, 0.456, 6.222], [1.26, 0.272, 10.825], [-0.029, 10.346, 11.722], [5.689, 4.797, 7.137], [2.205, 7.31, 12.669], [2.621, 10.382, 5.828], [6.006, 6.187, 7.91], [9.541, 4.578, 6.232], [8.461, 1.982, 6.738], [2.869, 1.339, 12.538], [5.408, 4.186, 11.586], [9.104, 0.196, 10.942], [9.264, 9.726, 7.012], [1.588, 1.633, 13.579], [2.47, 5.92, 11.906], [1.624, 3.633, 6.838], [0.73, 9.412, 16.283], [7.97, 8.947, 14.678], [5.227, 0.574, 5.576], [1.523, 4.98, 18.295], [0.638, 4.596, 5.973], [0.695, 2.884, 12.68], [5.017, 7.252, 7.189], [8.416, 6.352, 11.927], [2.54, 1.26, 10.923], [9.304, 4.631, 7.866], [4.519, 5.859, 5.04], [5.155, 7.275, 5.562], [0.322, 10.137, 7.056], [0.224, 0.605, 13.218], [2.123, 2.782, 10.562], [6.736, 7.377, 5.178], [7.329, -0.143, 19.654], [4.384, 8.617, 5.141], [4.37, 9.854, 7.687], [0.024, 8.813, 12.165], [9.958, 3.424, 10.364], [0.87, 3.588, 11.242], [8.979, 3.137, 5.716], [5.859, 5.888, 9.476], [10.008, 3.449, 8.751], [2.125, 2.807, 14.608], [1.182, 5.178, 11.228], [3.901, 2.607, 22.059], [2.251, 6.386, 19.42], [9.144, 1.196, 21.574], [3.903, 1.235, 23.534], [2.154, 3.725, 21.757], [3.962, 7.659, 19.877], [0.402, 2.61, 22.055], [9.074, 9.996, 17.946], [7.338, 8.953, 18.121], [5.59, 7.612, 17.868], [5.65, 1.196, 21.573], [3.899, 6.495, 23.504], [7.242, 5.159, 19.741], [10.612, 4.194, 16.019], [7.482, 2.373, 19.96], [2.156, 8.982, 21.745], [5.542, 6.282, 19.428], [7.848, 6.042, 14.368], [7.402, 4.056, 23.578], [5.762, 10.242, 17.657], [3.898, 4.053, 23.58], [0.405, 7.865, 22.026], [5.65, 5.203, 23.143], [9.15, 3.722, 21.763], [1.13, 6.757, 15.398], [3.908, 9.291, 23.564], [9.155, -0.06, 23.151], [0.288, 8.812, 18.172], [5.65, 3.723, 21.767], [0.404, 4.055, 23.572], [7.404, 7.862, 22.03], [5.661, 1.057, 19.424], [0.401, 6.495, 23.497], [5.647, 6.45, 21.551], [8.88, 2.311, 17.784], [8.983, 6.297, 19.53], [5.659, 8.98, 21.748], [2.154, 6.455, 21.547], [5.771, 4.473, 14.701], [7.238, 8.509, 13.286], [7.399, 1.237, 23.535], [0.406, 9.293, 23.564], [0.404, 1.236, 23.524], [9.102, 1.001, 19.391], [3.906, 7.862, 22.027], [7.399, 6.495, 23.506], [7.441, 3.754, 18.29], [9.475, 4.608, 18.733], [5.854, 2.47, 17.993], [2.195, 2.495, 18.041], [9.146, 6.451, 21.548], [7.408, 9.292, 23.569], [7.257, 8.217, 15.99], [3.877, 5.141, 19.465], [0.583, -0.217, 19.463], [2.153, 5.203, 23.136], [9.188, 7.463, 17.852], [7.399, 2.609, 22.06], [10.224, 5.445, 13.736], [1.694, 4.826, 14.826], [9.151, 5.203, 23.138], [3.949, 2.315, 19.922], [7.874, 4.971, 16.659], [5.657, -0.059, 23.152], [2.158, 1.199, 21.572], [0.338, 3.317, 17.866], [9.154, 8.98, 21.746], [2.157, -0.059, 23.149], [7.713, 0.029, 14.915], [2.286, 1.058, 19.445], [3.961, 8.97, 17.922], [7.383, 7.686, 19.806], [9.463, 8.326, 14.702], [7.141, 2.38, 11.253], [0.454, 1.54, 16.475], [2.591, 0.112, 17.448], [5.701, 1.554, 13.359], [0.342, 7.372, 19.86], [4.501, 2.033, 15.667], [6.0, 6.12, 15.748], [5.678, 5.036, 17.704], [3.907, 3.663, 17.648], [9.017, 2.194, 14.934], [3.359, 4.952, 15.928], [9.492, 6.213, 15.869], [7.564, 8.542, 10.674], [1.072, 8.515, 14.007], [4.201, 9.009, 15.868], [2.093, 0.358, 14.701], [0.322, 2.302, 19.82], [5.331, 0.221, 15.25], [3.637, 6.022, 10.811], [4.466, 3.183, 13.628], [3.95, -0.187, 19.508]]}, "run_times": ["melt and quench of 2 cells with the learned potential PET-MAD, 64 runs (166 atoms): 2,033 to 5,588 s each on 4 vCPUs (AMD EPYC, Intel Xeon).", "r²SCAN relaxation, 128 runs (166 atoms): 487 to 14,001 s each on 16 vCPUs (AMD EPYC, Intel Xeon).", "HSE06 single point, 4 runs (166 atoms): 531 to 1,068 s each on 16 vCPUs (AMD EPYC, Intel Xeon)."]}